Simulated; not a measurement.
{"formula": "Bi12ZnO20", "space_group": "I23", "property": "relaxed structure and formation energy", "method": {"name": "r²SCAN", "program": "dft", "known_error": "On oxides and halides in our tests, it missed measured formation enthalpies by 0.07 eV per atom and volumes by 1% on average. Its competing phases and elements may have used any of our builds. Put on one zero, their energies agreed within 0.13 meV per atom in nine of ten, but about one magnetic run in fifty ended in another state."}, "notes": ["A learned potential took the relaxation's first steps, and DFT finished it. No distortion of lower symmetry was looked for, except any that an order of spins or orbitals brings, so the crystal may be unstable against one.", "The values with spin–orbit coupling rest on a further run, with no atom moved and the spins started along c. All the others leave it out. In our tests on four compounds of Pb, formation energies lay 0.12 eV per atom below measured enthalpies on average without the coupling, and 0.03 below with it.", "The hull is built from a list of measured and predicted phases of these elements, in the same method. Most of those were relaxed by a learned potential and then loosely by DFT, which in a few left the potential's cell as it was.", "Without spin–orbit coupling, which lowers free atoms of Tl, Pb, Bi and Po, the cohesive energy is too high.", "The states at the Fermi level are averaged over about 0.1 eV.", "A label such as O1 counts that element's sites, in the structure's order.", "The formation energy is relative to rhombohedral Bi, hcp Zn and O₂ molecules.", "Our list of phases has no other structure of this formula, so none was compared.", "Without a U, r²SCAN can turn an insulating oxide or halide with moments into a metal.", "r²SCAN can give a metal moments that are too large, or that the real one lacks, and can choose the wrong order."], "caution": "Some of these results are doubtful; see the notes after them.", "values": {"formation_energy_eV_per_atom": -1.218, "energy_above_hull_meV_per_atom": 58, "cohesive_energy_eV_per_atom": 3.81, "band_gap_eV": 0.0, "states_at_fermi_level_per_eV_per_atom": 0.52, "unenhanced_sommerfeld_coefficient_mJ_per_K2_per_mol_of_atoms": 1.23, "density_g_per_cm3": 9.35, "volume_Å3_per_atom": 15.56, "magnetic_order": "ferromagnetic", "kind_of_order_is_decided_in_this_method": false, "net_moment_μB_per_formula_unit": 1.56, "formation_energy_with_spin_orbit_eV_per_atom": -1.061, "band_gap_with_spin_orbit_eV": 0.0, "states_at_fermi_level_with_spin_orbit_per_eV_per_atom": 0.52, "dimensions_of_bonding": 3, "is_polar": false, "nearest_neighbours_Å": {"Zn–O": 1.99, "Bi–O": 2.07}, "neighbours": {"Bi": "5 O at 2.07 to 2.58 Å", "Zn": "4 O at 1.99 Å [ZnO₄ tetrahedron]", "O1": "1 Zn at 1.99 Å and 3 Bi at 2.44 Å", "O2": "3 Bi at 2.23 Å", "O3": "3 Bi (1 at 2.07, 1 at 2.28 and 1 at 2.58 Å, the nearest two 120° apart)"}, "shortest_distances_of_other_pairs_Å": {"Bi–Bi": 3.5, "Bi–Zn": 3.62}, "lowest_mixture_of_other_formulas": [{"formula": "Bi2O3", "space_group": "P2_1/c", "share_of_atoms": 0.606, "formation_energy_eV_per_atom": -1.284, "structure_is_from": "the Materials Project"}, {"formula": "Bi4O7", "space_group": "P-1", "share_of_atoms": 0.333, "formation_energy_eV_per_atom": -1.197, "structure_is_from": "the Materials Project"}, {"formula": "ZnO", "space_group": "P6_3mc", "share_of_atoms": 0.061, "formation_energy_eV_per_atom": -1.636, "structure_is_from": "the Materials Project"}], "energy_above_that_mixture_meV_per_atom": 58}, "measured": ["Measured: band gap 2.69 eV."], "structure": {"cell": {"a": 10.09}, "sites": [["Bi", "24f", 0.0068, 0.1733, 0.6854], ["Zn", "2a", 0, 0, 0], ["O", "8c", 0.114, 0.114, 0.114], ["O", "8c", 0.313, 0.313, 0.313], ["O", "24f", 0.0145, 0.3669, 0.2509]], "relaxed_in": "r²SCAN", "before_relaxation": {"source": "a calculated one from the Open Quantum Materials Database", "space_group": "I23", "cell": {"a": 10.072}, "sites": [["Bi", "24f", 0.0055, 0.1718, 0.6842], ["Zn", "2a", 0, 0, 0], ["O", "8c", 0.1153, 0.1153, 0.1153], ["O", "8c", 0.3126, 0.3126, 0.3126], ["O", "24f", 0.0125, 0.3677, 0.2467]]}}, "notes_on_the_results": {"notes": ["Through its 5 O, Bi shares an edge with 1 Bi, and corners with 8 Bi (Bi–O–Bi 110 to 120°) and 1 Zn. Through its 4 O, Zn shares corners with 12 Bi.", "The relaxed crystal is itself among the listed phases, one from the Materials Project, and the Materials Project or the COD lists a sample in its space group.", "The magnetic order is undecided, since the lowest states are too close to rank with confidence.", "Its Fermi level lies about 0.3 eV below a gap of about 2.6 eV, with 2 holes between them for every 33 atoms."]}, "run_times": {"relaxation_and_ground_state": ["The learned potential PET-MAD, first guess at the structure, which DFT may not use (33 atoms): 12 s on 4 vCPUs (Intel Xeon).", "r²SCAN single point, 4 runs (spin-polarised): from 12 s (33 atoms, 3×3×3 k-mesh) to 27 s (33 atoms, 32 k-points, light settings) on 16 vCPUs (AMD EPYC), summing to 74 s.", "r²SCAN single point, 5 runs (33 atoms): from 13 s (32 k-points, spin-polarised, light settings) to 2.0 min (6×6×6 k-mesh, spin-polarised) on 4 vCPUs, summing to 4.5 min.", "r²SCAN relaxation (33 atoms, 5×5×5 k-mesh, spin-polarised, 5 steps): 24 s on 16 vCPUs (AMD EPYC).", "r²SCAN single point with band energies (33 atoms, 6×6×6 k-mesh, bands at 35 k-points, spin-polarised): 40 s on 16 vCPUs (AMD EPYC).", "r²SCAN single point with band energies (33 atoms, 6×6×6 k-mesh, bands at 14 k-points, spin-polarised): 4 s on one H100 GPU.", "r²SCAN single point with density of states (33 atoms, 32 k-points, 256-point k-mesh for the density of states, spin-polarised): 29 s on 16 vCPUs (AMD EPYC).", "r²SCAN+SOC single point with density of states (33 atoms, 32 k-points, 256-point k-mesh for the density of states): 9 s on one H100 GPU.", "Together these used 64 vCPU-minutes and 13 s of an H100."]}}